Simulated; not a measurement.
{"material": "amorphous Hf₆₉Sr₃₁ oxide", "nominal_atomic_percent": {"Hf": 25.65, "O": 62.83, "Sr": 11.52}, "how_its_cells_were_made": "The learned potential PET-MAD-S 1.6 cooled 6 melts of about 101 atoms (starting temperature 4400 to 4500 K) at 97 to 99 K/ps, with its pressure corrected to DFT's, to 45% of their starting temperature, and then to 300 K in a few ps. VASP, in r²SCAN+rVV10 without spin, then relaxed each glass's atoms and volume at 0 K. Springs kept the hot anions from pairing. So fast a quench leaves more disorder than a real glass has, and the composition may really crystallise or unmix.", "cell": "Number 5 of 6. One cell's values scatter about the glass's.", "atoms_in_the_cell": {"Hf": 26, "O": 63, "Sr": 11}, "structure": {"method": "A learned potential's quench, last relaxed in r²SCAN+rVV10 by our DFT code.", "cubic_cell_side_angstrom": 11.256, "positions_angstrom": {"Hf": [[5.7, 7.35, 6.26], [5.12, 6.75, 2.66], [9.97, 1.27, 5.99], [10.19, 10.58, 9.28], [10.97, 10.32, 4.01], [4.59, 1.24, 2.72], [3.01, 7.26, 8.62], [8.2, 6.24, 1.18], [10.4, 3.78, 3.58], [2.18, 4.02, 2.14], [1.45, 1.57, 8.85], [1.66, 4.42, 10.27], [9.94, 9.39, 1.18], [7.31, 9.77, 3.14], [7.17, 3.34, 2.31], [11.07, 6.82, 3.25], [9.82, 8.41, 6.54], [2.6, 5.89, 4.79], [7.42, 10.24, 6.72], [4.45, 1.98, 10.98], [7.95, 0.44, 0.08], [10.5, 7.02, 9.53], [5.99, 1.37, 5.52], [1.45, 10.21, 7.19], [8.01, 6.71, 4.29], [6.86, 2.03, 8.6]], "O": [[0.43, 10.1, 2.13], [8.2, 1.99, 1.18], [10.95, 7.64, 1.43], [3.17, 1.17, 9.73], [8.55, 0.83, 9.43], [8.64, 7.8, 2.6], [0.88, 5.04, 3.78], [8.08, 1.49, 6.43], [10.58, 8.28, 4.65], [2.9, 8.97, 7.37], [1.4, 10.29, 5.2], [6.86, 5.86, 5.7], [4.01, 8.25, 2.09], [9.71, 5.77, 4.74], [9.65, 10.46, 5.76], [11.02, 1.04, 4.27], [9.99, 11.18, 0.08], [6.32, 8.09, 3.79], [11.1, 5.07, 9.56], [9.76, 5.25, 2.21], [3.3, 5.43, 9.61], [6.09, 0.66, 10.42], [2.91, 4.04, 5.34], [2.83, 2.19, 2.87], [3.63, 5.35, 2.83], [11.0, 0.85, 7.63], [8.56, 3.13, 3.75], [2.22, 6.34, 6.73], [2.5, 0.64, 7.27], [0.58, 2.53, 10.41], [8.06, 3.57, 8.69], [1.82, 3.47, 8.27], [6.07, 2.36, 3.82], [9.91, 6.73, 7.64], [8.87, 6.42, 10.61], [10.14, 8.87, 10.41], [5.79, 10.8, 2.48], [5.76, 9.18, 6.96], [2.92, 3.28, 0.34], [10.55, 3.21, 5.68], [1.67, 7.45, 3.64], [4.96, 6.52, 7.85], [1.26, 7.3, 9.62], [6.14, 0.37, 7.48], [3.88, 8.44, 9.97], [7.91, 8.23, 5.81], [9.22, 10.36, 2.95], [5.93, 2.87, 6.84], [5.43, 2.61, 1.43], [7.46, 4.47, 0.62], [6.96, 5.47, 3.0], [0.35, 3.01, 2.21], [7.01, 10.87, 4.83], [5.4, 3.11, 9.55], [11.15, 9.12, 7.85], [4.29, 7.06, 4.85], [1.44, 5.36, 0.8], [0.94, 10.87, 9.44], [6.2, 6.95, 0.92], [4.28, 0.61, 4.73], [8.72, 9.59, 8.08], [7.76, 9.83, 0.92], [3.79, 0.44, 1.01]], "Sr": [[3.99, 4.16, 7.49], [5.23, 9.48, 0.45], [8.17, 4.05, 6.32], [1.2, 0.96, 0.99], [5.95, 5.47, 10.06], [9.52, 3.56, 10.66], [2.03, 7.76, 0.72], [3.43, 9.34, 4.23], [4.33, 10.54, 8.58], [0.29, 4.91, 7.06], [2.08, 1.81, 5.12]]}}, "density": {"method": "The volume that VASP's r²SCAN+rVV10 gave after the learned potential's quench.", "known_error": "It was 4% from the measured density (root mean square) in 45 oxide glasses and dense films.", "g_per_cm3": 7.7}, "thermal_conductivity": {"method": "Calculated by the harmonic theory of Allen and Feldman, in r²SCAN+rVV10 without spin, by our plane-wave PAW DFT code. That relaxed the cell's atoms again at its volume, to 0.003 eV/Å, and found its force constants by perturbation theory, at 500 eV and Γ. They were interpolated to 4×4×4 wavevectors, with the long-ranged forces of the Born charges. A mode's diffusivity sums its couplings to the others by the heat flux, and we gave that sum's delta function a Gaussian's standard deviation of 0.98 meV, which is four spacings of the lower half of the modes. The modes have Bose–Einstein statistics, and the structure is frozen at every temperature. Anharmonicity, the long free paths of sound waves, any electrons' heat and a film's interfaces are left out.", "known_error": "It usually reads low, and it failed its check on films. For about 55 bulk oxide glasses at room temperature, it gave a median 0.8 of the measured value, and 0.65 to 1.1 for eight in ten. About a quarter of those were measured as diffusivities, which we multiplied by our own heat capacities. For 19 oxide and nitride films the median was 0.8 too, but that range was 0.5 to 1.6, and it predicted the changes between one laboratory's films no better than assuming none. In–Zn and In–Ga–Zn oxides read 0.45 to 0.75, and no oxide of Hf or Zr could be checked. Other temperatures are nearly unchecked, and the cold values can be much lower still, as Si₃N₄'s was at 100 K.", "at_300_k_w_per_m_k": 0.725, "along_x_y_and_z_at_300_k_w_per_m_k": [0.727, 0.695, 0.753], "by_temperature_w_per_m_k": {"100 K": 0.398, "150 K": 0.523, "200 K": 0.614, "250 K": 0.679, "300 K": 0.725, "400 K": 0.782, "500 K": 0.813, "600 K": 0.832}}, "dielectric_response": {"method": "Perturbation theory in r²SCAN+rVV10 by our DFT code, on a shifted 2×2×2 mesh, with the ions' part from the harmonic modes at Γ. One soft mode can dominate that part in a cell.", "known_error": "These weren't themselves checked against measurements. In 356 oxide cells both constants were a median 2% above those of a method in VASP, whose static constant erred by about 25% against measured oxides. That one was 1.6 to 1.8 times too high for five of nine films with much La or Zr, and only 0.4 to 0.6 of the four highest measured constants, those of Nb₂O₅, SrTa₂O₆, LaLuO₃ and a bismuth borate.", "electronic_dielectric_constant": 3.83, "static_dielectric_constant": 19.5, "mean_born_charges_e": {"Hf": 4.68, "O": -2.38, "Sr": 2.58}}, "run_times": ["r²SCAN+rVV10 relaxation, perturbation theory with a field and Allen–Feldman sums in our DFT code (100 atoms): 875 s on 16 vCPUs (AMD EPYC)."]}